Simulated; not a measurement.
{"formula": "C12H16FNO4", "space_group": "P-1", "property": "spin–orbit splittings at the band edges", "method": {"name": "r²SCAN with spin–orbit coupling", "program": "dft", "known_error": "In our tests on 11 semiconductors with no atom heavier than tellurium, r²SCAN's split-off energies were typically 5% under the measured ones (in Carrier and Wei, arXiv:cond-mat/0403409), while its gaps are usually too narrow, and its spin splittings have had only one test against measurement (Sakano et al., arXiv:1205.3005)."}, "notes": ["The bands, and so the gap, were made self-consistent with spin–orbit coupling, with no atom moved.", "The crystal has an inversion, which with time reversal keeps every level twofold, so no band's spins are split.", "Coordinates of k are in the reciprocal axes of the conventional cell.", "The remaining notes are on the crystal's structure and ground state.", "In a crystal of molecules, the gap in r²SCAN+rVV10 was typically 35 to 45% narrower than by G₀W₀ in our tests."], "structure": {"cell": {"a": 5.599, "b": 10.015, "c": 10.307, "alpha": 89.82, "beta": 84.3, "gamma": 82.34}, "sites": [["C", "2i", 0.0024, 0.2743, 0.2304], ["C", "2i", 0.0178, 0.6656, 0.3575], ["C", "2i", 0.037, 0.7, 0.226], ["C", "2i", 0.0727, 0.0285, 0.2249], ["C", "2i", 0.1764, 0.2718, 0.1075], ["C", "2i", 0.1996, 0.5749, 0.4052], ["C", "2i", 0.2418, 0.6476, 0.1445], ["C", "2i", 0.2407, 0.036, 0.1021], ["C", "2i", 0.3574, 0.1918, 0.5963], ["C", "2i", 0.3999, 0.5198, 0.3239], ["C", "2i", 0.4193, 0.5592, 0.1949], ["C", "2i", 0.4447, 0.8435, 0.5154], ["H", "2i", 0.0164, 0.3618, 0.2905], ["H", "2i", 0.054, 0.8582, 0.6106], ["H", "2i", 0.1126, 0.976, 0.7982], ["H", "2i", 0.1016, 0.2318, 0.815], ["H", "2i", 0.1265, 0.3588, 0.0473], ["H", "2i", 0.1327, 0.9423, 0.2839], ["H", "2i", 0.1842, 0.7243, 0.792], ["H", "2i", 0.1802, 0.5465, 0.5066], ["H", "2i", 0.2397, 0.1567, 0.3383], ["H", "2i", 0.2325, 0.9499, 0.0389], ["H", "2i", 0.2619, 0.6752, 0.0428], ["H", "2i", 0.2869, 0.0986, 0.6274], ["H", "2i", 0.3613, 0.2749, 0.1336], ["H", "2i", 0.4278, 0.0345, 0.1266], ["H", "2i", 0.438, 0.2333, 0.677], ["H", "2i", 0.4635, 0.5542, 0.6406], ["O", "2i", 0.1691, 0.2865, 0.5535], ["O", "2i", 0.1717, 0.1544, 0.0302], ["O", "2i", 0.2441, 0.896, 0.4821], ["O", "2i", 0.4903, 0.8208, 0.6313], ["N", "2i", 0.0676, 0.1508, 0.306], ["F", "2i", 0.3803, 0.4913, 0.8837]], "relaxed_in": "r²SCAN+rVV10", "starting_structure": "a measured one from the Crystallography Open Database"}, "values": {"r²SCAN_gap_without_the_coupling_eV": 3.83, "r²SCAN_gap_with_the_coupling_eV": 3.83, "valence_top_at": "zone-boundary point k = (0.5, 0.5, 0.5)", "conduction_bottom_at": "zone-boundary point k = (0.5, 0.5, 0.5)", "valence_spin_splitting_meV": 0, "valence_spin_splitting_coefficient_α_eV_Å": 0, "conduction_spin_splitting_meV": 0, "conduction_spin_splitting_coefficient_α_eV_Å": 0}, "ground_state": {"method": "r²SCAN+rVV10", "program": "dft", "energy_above_hull_meV_per_atom": 223, "magnetic_order": "none"}, "notes_on_the_results": {"notes": ["Without the coupling, neither edge is a threefold level that lies clear of the other bands, so no split-off energy is given.", "The remaining notes are on the crystal's structure and ground state.", "Its volume ends 7% smaller than in the measured structure from which it began. The calculation leaves out thermal and zero-point expansion."]}, "run_times": {"this_property": ["r²SCAN single point, 2 runs (68 atoms): 7 s (16 k-points) and 21 s (72 k-points) on 16 vCPUs (AMD EPYC).", "r²SCAN single point with band energies, 3 runs (68 atoms, 16 k-points): from 10 s (bands at 15 k-points) to 27 s (bands at 75 k-points) on 16 vCPUs (AMD EPYC), summing to 49 s.", "r²SCAN+SOC single point with band energies (68 atoms, 16 k-points, with a search for the band edges over many further k-points): 76 s on 16 vCPUs (Intel Xeon).", "Together these used 41 vCPU-minutes."]}}